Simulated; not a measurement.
{"formula": "K3GdNb2O8", "space_group": "P-3m1", "property": "magnetic ground state among collinear orders", "method": {"name": "r²SCAN", "program": "dft", "known_error": "On compounds whose moments are Gd's in our tests, it told rightly whether a magnet has a net moment or is an antiferromagnet in 74 of 88, and gave a net moment to 14 of the 68 antiferromagnets. Its competing phases and elements may have used any of our builds. Put on one zero, their energies agreed within 0.13 meV per atom in nine of ten, but about one magnetic run in fifty ended in another state."}, "notes": ["The moments are spins alone, and a site's is that within a sphere whose radius is about 0.4 of its atom's shortest bond.", "In a wide-gap oxide of Ti, V, Nb, Ta, Mo or W, the gap in r²SCAN is typically 0 to 15% below the measured edge of absorption, by our tests."], "caution": "Some of these results are doubtful; see the notes after them.", "structure": {"cell": {"a": 6.142, "c": 7.634}, "sites": [["K", "1a", 0, 0, 0], ["K", "2d", "1/3", "2/3", 0.3359], ["Gd", "1b", 0, 0, 0.5], ["Nb", "2d", "1/3", "2/3", 0.7761], ["O", "2d", "1/3", "2/3", 0.0108], ["O", "6i", 0.1708, 0.8292, 0.6828]], "relaxed_in": "r²SCAN", "starting_structure": "a calculated one, made by putting other elements into a structure from the Materials Project or the Crystallography Open Database and relaxing it with the learned potential PET-OMat"}, "values": {"magnetic_order": "ferromagnetic", "kind_of_order_is_decided_in_this_method": false, "net_moment_μB_per_formula_unit": 7.0, "magnetisation_T": 0.33, "site_moments_μB": {"Gd": 6.85}, "list_of_orders": [{"order": "spins opposed in 2/3 of the Gd–Gd pairs at 6.14 Å and none at 7.63 Å", "energy_meV_per_magnetic_atom": -0.2}, {"order": "spins opposed in 2/3 of the Gd–Gd pairs at 6.14 Å and all at 7.63 Å", "energy_meV_per_magnetic_atom": -0.2}, {"order": "spins opposed in none of the Gd–Gd pairs at 6.14 Å and all at 7.63 Å", "energy_meV_per_magnetic_atom": 0.0}, {"order": "parallel spins", "energy_meV_per_magnetic_atom": 0}]}, "ground_state": {"method": "r²SCAN", "program": "dft", "energy_above_hull_meV_per_atom": 31}, "notes_on_the_results": {"notes": ["By their coarse meshes of k-points, the list's energies can be several meV off.", "The lowest orders that were compared lie within 1 meV per magnetic atom of each other, so in this method the crystal would order only below about 10 K, if at all, unless other pairs of spins couple more strongly.", "The magnetic order is undecided, since the lowest states are too close to rank with confidence. One of them has opposed spins and no net moment, and the values are for another.", "No state is clearly lower than this one, of those found from four collinear starts. The list's distances and energies, per Gd, are from rougher runs with fewer k-points, on the structure relaxed from parallel spins. With the full k-points, and relaxed only where that promised a gain, the best other state lies 0.2 meV per Gd lower. That is so slight that parallel spins are shown by convention. The gap depends on the order: in r²SCAN and on the same k-points, another state, with opposed spins and no net moment, has a gap that is 0.09 eV wider."]}}